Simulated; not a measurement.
{"step": "cyclo[C(C)CCHCHCH]* → CCHCHCHCC*", "face": "NiAl(110)", "about": "Part of a network of reactions for the thermal atomic layer deposition of NiAl on itself. The slab was cut from the crystal at rev-vdW-DF2's lattice (a = 2.881 Å), and is 6.2 Å thick, with its lowest 50% of atoms held and Al and Ni outermost. In rev-vdW-DF2 it had the lowest surface energy of 8 endings of 5 low-index faces that aren't polar, each in its smallest cell, at chemical potentials midway between those of the film's equilibria with its two neighbouring solids. In rev-vdW-DF2's tests of this slab with Cl, CO and an adatom, a finer k-mesh than the energies' moved an energy of adsorption by up to 0.02 eV (1.2%), a wider cell (where the site was the same) by 0.01 eV (1.1%), and more held layers by 0.04 eV (2.9%), where the percentages are of those energies' mean size.", "method": "Plane-wave PAW DFT in our DFT code. rev-vdW-DF2 made the structures and vibrations, from starts that learned potentials proposed, and r²SCAN+rVV10, optB88-vdW and RPBE are single points on those structures. optB88-vdW is close kin to rev-vdW-DF2, so their agreement shows little, and RPBE has no dispersion, so it binds large fragments too weakly. A star marks what is adsorbed. Each fragment is alone in its cell on a clean face, where a film that grows is crowded and rough. Energies are electronic, with no zero-point energy unless they say so. The slab is Al32Ni32, with its lowest 32 atoms held, in a cell of 0.94 nm² by 25 Å, with a dipole correction. Its k-mesh is 2×2 shifted for structures and 3×3 for energies, which are extrapolated from a Gaussian smearing of 0.2 eV. Each energy had a search for lower electronic states. rev-vdW-DF2's also tested for a magnet, and the other methods have spin only where it found one. Wavenumbers are with the slab held still, so by the reduced mass the stretch of a bond to one of its atoms is too low, by up to about half where that atom is much the lighter. Reactants and products are each at their lowest found, and apart, from runs that aren't among those timed here. Atoms count as bonded within 1.22 times the sum of their covalent radii plus 0.1 Å, and hollows of different stacking aren't told apart.", "search": "The learned potential PET-MAD began 18 scans and 40 guesses with the bonds half made, and refined the lowest, which it also tried at 24 other places. Another learned potential climbed from 32 copies of the lowest tops. DFT tried 2 of the lowest paths, and a lower one may exist. Moves between sites and conformers are taken to be faster than the step. One calculator jumped between all these structures, which is the likely cause of any warning on its trajectory's energy.", "known_errors": ["Against 15 barriers of small molecules on Ru, Rh, Ir and NiAl, derived from measurements (three are those of functionals that match molecular beams, one of them RPBE), the mean absolute error was 0.41 eV (46% of the mean size) in rev-vdW-DF2, 0.50 (55%) in r²SCAN+rVV10, 0.35 (39%) in optB88-vdW and 0.16 (18%) in RPBE. On average rev-vdW-DF2 put the 7 from the gas 0.56 eV (77%) too low, the 5 splittings on the surface 0.29 eV (31%) too low and the 3 recombinations 0.28 eV (22%) too high. In rev-vdW-DF2, 29 differences between them of over 0.2 eV (0.87 on average) were 58% off, and 86% had the right sign. So rev-vdW-DF2 missed our pass mark (0.2 eV and 25%, with differences under 50% off and 85% right in sign). RPBE met it. Trends between faces are barely tested. No measured case had a halogen, a precursor or a large ligand, or was on Mo or a silicide.", "A random 162 steps were searched again on PET-MAD alone, about three times as hard and from another seed. In rev-vdW-DF2 its top was over 0.1 eV lower (about 14% of a typical barrier) in 24, and that much higher in 11. Only 10 of the lower ones were converged saddles that lead to the products, and those were at most 0.5 eV lower.", "As a test of the program alone, VASP made r²SCAN+rVV10 single points on the same structures for 1099 steps of smaller fragments without spin. Its barriers differed from our DFT code's by a mean 0.004 eV (0.6% of their mean size), and by at most 0.03."], "outcome": "The top is a saddle that was converged on DFT's forces, with a negative curvature along its mode. DFT relaxations from its two sides gave the structures before and after it. Those could stop at 0.05 eV/Å, so either may be a shelf and no true minimum.", "top_above_the_reactants_eV": {"rev-vdW-DF2": 0.64, "r²SCAN+rVV10": 0.61, "optB88-vdW": 0.57, "RPBE": 0.5, "range": "0.14 eV, 24% of their mean size (0.07 eV without RPBE)"}, "reaction_energy_eV": {"rev-vdW-DF2": 0.14, "r²SCAN+rVV10": 0.05, "optB88-vdW": 0.1, "RPBE": -0.09, "range": "0.23 eV, of values near zero (0.09 eV without RPBE)", "signs": "differ, but only by RPBE's"}, "rates": {"about": "By transition-state theory, at kT/h over the highest in free energy of the top and the two sides, with no tunnelling, diffusion or count of equivalent paths. Where two fragments meet, a constant is per site, and is to be multiplied by both coverages. The adsorbate's atoms vibrate harmonically on a rigid slab, with imaginary modes and those under 50 cm⁻¹ raised to that, which understates the entropy of what is loosely bound.", "°C": [200, 300, 400], "forward": {"rev-vdW-DF2_zero_point_change_to_the_top_eV": -0.06, "rev-vdW-DF2_prefactor_over_the_top_at_300_°C_per_s": "2.3e+13", "log10_rate_constant_per_s": {"rev-vdW-DF2": [7.1, 8.3, 9.1], "r²SCAN+rVV10": [7.5, 8.6, 9.4], "optB88-vdW": [7.9, 8.9, 9.6], "RPBE": [8.7, 9.6, 10.2], "range": [1.6, 1.3, 1.1], "range_without_RPBE": [0.8, 0.6, 0.5]}}, "backward": {"rev-vdW-DF2_zero_point_change_to_the_top_eV": -0.03, "rev-vdW-DF2_prefactor_over_the_top_at_300_°C_per_s": "4.6e+12", "log10_rate_constant_per_s": {"rev-vdW-DF2": [7.7, 8.6, 9.2], "r²SCAN+rVV10": [7.0, 8.0, 8.8], "optB88-vdW": [7.9, 8.8, 9.4], "RPBE": [6.8, 7.8, 8.6], "range": [1.1, 1.0, 0.8], "range_without_RPBE": [0.9, 0.8, 0.6]}}}, "in_rev-vdW-DF2": {"apart": {"cyclo[C(C)CCHCHCH]*": "C to 2 Al and 2 Ni; C to 1 Ni (×2); C to 1 Al and 1 Ni", "CCHCHCHCC*": "C to 2 Al and 2 Ni; C to 1 Ni; C to 1 Al and 2 Ni"}, "along_the_path": {"before": {"eV_against_the_top_on_the_structures_mesh": -0.56, "parting_C2–C3_Å": 1.55, "bonded": "C to 2 Al and 2 Ni; C to 1 Al and 1 Ni; C to 2 Al and 1 Ni"}, "top": {"eV_against_the_top_on_the_structures_mesh": 0.0, "parting_C2–C3_Å": 2.24, "bonded": "C to 2 Al and 2 Ni; C to 1 Al and 1 Ni; C to 2 Al and 1 Ni"}, "after": {"eV_against_the_top_on_the_structures_mesh": -0.09, "parting_C2–C3_Å": 2.77, "bonded": "C to 2 Al and 2 Ni; C to 1 Al and 1 Ni; C to 2 Al and 1 Ni"}}, "at_the_top": {"bonds_to_the_slab_Å": {"C1–Ni(s)": [1.9, 1.99], "C1–Al(s)": [2.05, 2.27], "C2–Ni(s)": [2.1], "C2–Al(s)": [2.26], "C3–Ni(s)": [1.95], "C3–Al(s)": [2.07, 2.13]}, "own_bonds_Å": {"C1–C2": 1.37, "C3–C4": 1.39, "C4–H5": 1.09, "C4–C6": 1.41, "C6–H7": 1.09, "C2–C8": 1.41, "C6–C8": 1.38, "C8–H9": 1.09}, "bader_charge_e": -2.37, "bader_charges_e": {"C1": -1.07, "C2": -0.37, "C3": -1.07, "C4": -0.01, "H5": 0.05, "C6": -0.0, "H7": 0.04, "C8": 0.02, "H9": 0.06}, "work_function_eV": {"clean": 4.89, "with_it": 4.25}, "d_band_centre_of_the_bonded_atoms_when_clean_eV": -1.53, "largest_move_of_a_slab_atom_Å": 0.32, "wavenumbers_cm-1": "100i 74 162 171 234 278 306 363 407 451 506 611 707 802 814 902 969 1052 1113 1192 1325 1354 1483 1497 3049 3070 3116", "structure_Å": "C1 0.00 0.00 0.79; C2 0.14 -1.06 1.63; C3 1.46 -2.85 1.31; C4 1.23 -3.31 2.60; H5 1.57 -4.30 2.89; C6 0.48 -2.53 3.51; H7 0.31 -2.85 4.53; C8 -0.08 -1.38 2.98; H9 -0.67 -0.69 3.58; Al(s) -1.57 1.08 0.03; Al(s) 1.78 -1.22 0.08; Ni(s) 1.10 1.29 -0.07; Ni(s) -0.97 -1.50 -0.10; Al(s) 0.03 -3.73 -0.01; Ni(s) 2.57 -3.61 -0.10"}}, "run_times": ["a search for a fragment's poses with the learned potential PET-MAD (73 atoms): 611 s on 16 vCPUs (AMD EPYC).", "a search for a step's saddles with the learned potential PET-MAD (73 atoms): 706 s on 16 vCPUs (AMD EPYC).", "rev-vdW-DF2 search for a saddle and its ends in our DFT code, with the learned potential PET-MAD choosing the steps (73 atoms): 352 s on 16 vCPUs (AMD EPYC).", "rev-vdW-DF2 relaxation of a slab in our DFT code (64 atoms): 23 s on 16 vCPUs (AMD EPYC).", "rev-vdW-DF2 single point on a slab in our DFT code, with a search for lower electronic states, 3 runs (64 to 73 atoms): 12 to 208 s each on 16 vCPUs (AMD EPYC).", "r²SCAN+rVV10 single point on a slab in our DFT code, with a search for lower electronic states, 2 runs (64 to 73 atoms): 68 to 93 s each on 16 vCPUs (AMD EPYC).", "optB88-vdW single point on a slab in our DFT code, with a search for lower electronic states, 2 runs (64 to 73 atoms): 25 to 40 s each on 16 vCPUs (AMD EPYC).", "RPBE single point on a slab in our DFT code, with a search for lower electronic states, 2 runs (64 to 73 atoms): 17 to 29 s each on 16 vCPUs (AMD EPYC).", "searches for saddles and their ends with a learned potential, and not DFT (73 atoms): 29 s on one shared H100.", "rev-vdW-DF2 force constants of an adsorbate by finite differences in our DFT code, 2 runs (73 atoms): 264 to 305 s each on 16 vCPUs (AMD EPYC)."]}